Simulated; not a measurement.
{"formula": "NdMnPO", "space_group": "P4/nmm", "property": "band gap and magnetic moments under pressure", "method": {"name": "r²SCAN, from cells of slightly less and more volume with the shape and atoms relaxed, at 0 K", "program": "our DFT code", "known_error": "In our tests of r²SCAN on nine mostly stiff crystals without moments, the gap's dE/d ln V was on average 1.0 eV from the measured one and its dE/dP 7 meV per GPa, though a soft crystal's error per GPa can be many times that, and those tests say nothing of a magnet's slopes; none of those tests used our PAW files with 4f in the core."}, "notes": ["With 4f held in the core, the band edges are those of the other electrons, and the real crystal may have a 4f level between them.", "The remaining notes are on the crystal's structure and ground state.", "Nd is calculated as trivalent, with its 4f electrons held in the core, so their moment and levels are left out. Its PAW file is pslibrary's, regenerated with an added f projector that was set by agreement with VASP.", "r²SCAN can choose the wrong magnetic order, or give one to a crystal that really has none."], "caution": "The crystal's structure or ground state is in some doubt; see the notes after the results.", "structure": {"origin_choice": 2, "cell": {"a": 4.005, "c": 8.728}, "sites": [["Nd", "2c", 0.25, 0.25, 0.3634], ["Mn", "2a", 0.75, 0.25, 0], ["P", "2c", 0.25, 0.25, 0.8416], ["O", "2b", 0.75, 0.25, 0.5]], "relaxed_in": "r²SCAN", "starting_structure": "a calculated one from the Materials Project"}, "values": {"gap_slope_with_pressure_meV_per_GPa": -22.6, "gap_slope_with_log_volume_eV": 1.79, "least_direct_gap_slope_with_log_volume_eV": 1.5, "log_moment_slope_with_log_volume": 0.48, "hydrostatic_bulk_modulus_GPa": 79.3}, "ground_state": {"method": "r²SCAN", "program": "our DFT code", "energy_above_hull_meV_per_atom": 0, "band_gap_eV": 0.85, "magnetic_order_without_4f_moments": "antiferromagnetic"}, "notes_on_the_results": {"notes": ["With 2% less and more volume (steps of 0.02 in ln V), and the shape and atoms relaxed, in the same magnetic order, the pressure changes by +1.65 and −1.52 GPa, which is a bulk modulus of 79.3 GPa. Each 1% of volume changes a by 0.25% and c by 0.50%.", "The r²SCAN gap changes by −37 meV when squeezed and by +35 meV when stretched, so dE/d ln V is 1.79 eV and dE/dP is −22.6 meV per GPa.", "The least direct gap changes by −30 meV when squeezed and by +30 meV when stretched, so its dE/d ln V is 1.50 eV and its dE/dP is −18.9 meV per GPa.", "The integral of the spin density's size, which is 1.05 μB per atom, changes by −0.99% when squeezed and by +0.94% when stretched, so d ln m/d ln V is 0.48.", "The remaining notes are on the crystal's structure and ground state.", "Without a U, the gap in r²SCAN of a compound with moments on an open d shell can be several times too narrow."]}, "run_times": {"this_property": ["Our DFT code, r²SCAN relaxation in a fixed cell, 5 runs (8 atoms, 294 k-points, spin-polarised): from 12 s (1 step) to 22 s (3 steps) on 16 vCPUs (AMD EPYC), summing to 83 s.", "Our DFT code, r²SCAN single point with band energies, 3 runs (8 atoms, 294 k-points, spin-polarised): from 16 s (bands at 24 k-points) to 18 s (bands at 25 k-points) on 4 vCPUs (AMD EPYC), summing to 51 s.", "Together these used 26 vCPU-minutes."]}}